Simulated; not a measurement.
{"formula": "RbNaScCl5", "space_group": "C2/c", "property": "orbital make-up of the electronic states", "method": {"name": "r²SCAN+rVV10, with Löwdin's projections of the states", "program": "our DFT code", "known_error": "In our tests on 61 crystals, our DFT code and VASP agreed within 0.05 eV on a centre and 1 point on a share nine times in ten, but another choice of orbitals often changes a share by 10 to 60% of itself, and typically moves a centre by 0.1 eV, or by 0.3 for an early metal's d and 0.7 for a metal's p."}, "notes": ["Our DFT code projects the states on free atoms' orbitals, made orthogonal by Löwdin's method, and our own script averages over energy, so counts and shares are approximate.", "A shell's centre is the mean energy of the middle 80% of its filled states, over all its element's atoms, and its marks are the means around their 10% and 90% points. Its count includes its share of the bonds, so a formally empty shell has one too.", "Energies are from the valence-band top, and states are counted down to −17 eV. A shell may have gaps between its marks, so its centre is a mean and needn't be a level. Weight in a distant band can pull a mark far out, and the centre too.", "The shares of the highest filled and the lowest empty state are means over any states that are degenerate with them. Those within 0.3 eV can differ, since a flatter band nearby can outweigh that state.", "The rest of the states lies in shells that aren't named, such as most elements' outer s, or in no orbital, as between the atoms. Most metals' empty p shells aren't projected on, so their neighbours' counts and shares take in part of that weight.", "The d shell of Sc is wide enough to take in part of the neighbours' states, so its weight in the filled states can be too high.", "These states are calculated without spin–orbit coupling, which would split Rb 4p.", "The remaining notes are on the crystal's structure and ground state.", "The gap of a halide in r²SCAN+rVV10 is typically 25 to 35% too narrow, by our tests."], "structure": {"cell": {"a": 8.116, "b": 12.281, "c": 9.444, "beta": 104.97}, "sites": [["Rb", "4e", 0, 0.3441, 0.25], ["Na", "4e", 0, 0.6713, 0.25], ["Sc", "4a", 0, 0, 0], ["Cl", "4e", 0, 0.0716, 0.25], ["Cl", "8f", 0.0992, 0.1836, 0.5867], ["Cl", "8f", 0.1977, 0.444, 0.9663]], "relaxed_in": "r²SCAN+rVV10", "starting_structure": "a calculated one from the Alexandria database"}, "values": {"filled_shells": {"Rb 4p": {"electrons_per_atom": 6.0, "centre_eV": -8.43, "lower_mark_eV": -8.5, "upper_mark_eV": -8.4}, "Sc 3d": {"electrons_per_atom": 1.5, "centre_eV": null, "lower_mark_eV": null, "upper_mark_eV": -1.1}, "Cl 3p": {"electrons_per_atom": 5.6, "centre_eV": -1.21, "lower_mark_eV": -2.4, "upper_mark_eV": -0.3}}, "shares_within_0.3_eV_of_the_valence_band_top_percent": {"Cl 3p": 99, "Sc 3d": 1, "the rest": 1}, "shares_within_0.3_eV_of_the_conduction_band_bottom_percent": {"Sc 3d": 89, "Cl 3p": 7, "the rest": 4}, "shares_of_the_highest_filled_state_percent": {"Cl 3p": 99, "the rest": 1}, "shares_of_the_lowest_empty_state_percent": {"Sc 3d": 91, "Cl 3p": 6, "the rest": 4}}, "ground_state": {"method": "r²SCAN+rVV10", "program": "our DFT code", "energy_above_hull_meV_per_atom": 58, "magnetic_order": "none"}, "notes_on_the_results": {"notes": ["Part of Sc 3d lies far down, among the s bands, which pull its lower mark down to −10.7 eV, and can pull its centre too, which comes out at −2.48 eV, so neither is given as a value.", "The highest energy at which Rb 4p holds most of the states is −8.34 eV, and the next band begins 4.95 eV above that."]}, "run_times": {"this_property": ["Our DFT code, r²SCAN+rVV10 single point with density of states (16 atoms, 48 k-points, 486-point k-mesh for the density of states): 51 s on 16 vCPUs (Intel Xeon)."]}}